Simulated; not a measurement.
{"formula": "MgPtAgIn", "space_group": "F-43m", "property": "relaxed structure and formation energy", "method": {"name": "r²SCAN", "program": "our DFT code", "known_error": "On alloys and other crystals with few anions or none in our tests, it missed measured formation enthalpies by 0.05 eV per atom and volumes by 1.5% on average. Its competing phases and elements may have used any of our builds. Put on one zero, their energies agreed within 0.13 meV per atom in nine of ten, but about one magnetic run in fifty ended in another state."}, "notes": ["A learned potential took the relaxation's first steps, and DFT finished it. No distortion of lower symmetry was looked for, except any that an order of spins or orbitals brings, so the crystal may be unstable against one.", "The values with spin–orbit coupling rest on a further run, with no atom moved. All the others leave it out. In our tests on six compounds, our DFT code and VASP differed by 0.01 eV per atom on average in the coupling's effect on the formation energy.", "The hull is built from a list of measured and predicted phases of these elements, in the same method. Most of those were relaxed by a learned potential and then loosely by DFT, which in a few left the potential's cell as it was.", "In our tests the cohesive energies of 22 transition metals missed by 0.4 eV per atom on average, and a compound carries its elements' errors in proportion.", "The states at the Fermi level are averaged over about 0.1 eV.", "The formation energy is relative to hcp Mg, fcc Pt, fcc Ag and tetragonal In.", "Our list of phases has no other structure of this formula, so none was compared."], "structure": {"cell": {"a": 6.543}, "sites": [["Mg", "4a", 0, 0, 0], ["Pt", "4c", 0.25, 0.25, 0.25], ["Ag", "4d", 0.75, 0.75, 0.75], ["In", "4b", 0.5, 0.5, 0.5]], "relaxed_in": "r²SCAN", "before_relaxation": {"source": "a calculated one from the Alexandria database", "space_group": "F-43m", "cell": {"a": 6.604}, "sites": [["Mg", "4a", 0, 0, 0], ["Pt", "4c", 0.25, 0.25, 0.25], ["Ag", "4d", 0.75, 0.75, 0.75], ["In", "4b", 0.5, 0.5, 0.5]]}}, "values": {"formation_energy_eV_per_atom": -0.487, "energy_above_hull_meV_per_atom": 36, "cohesive_energy_eV_per_atom": 3.65, "band_gap_eV": 0.0, "states_at_fermi_level_per_eV_per_atom": 0.28, "unenhanced_sommerfeld_coefficient_mJ_per_K2_per_mol_of_atoms": 0.65, "density_g_per_cm3": 10.48, "volume_Å3_per_atom": 17.51, "magnetic_order": "none", "formation_energy_with_spin_orbit_eV_per_atom": -0.466, "band_gap_with_spin_orbit_eV": 0.0, "states_at_fermi_level_with_spin_orbit_per_eV_per_atom": 0.28, "dimensions_of_bonding": 3, "is_polar": false, "nearest_neighbours_Å": {"Mg–Ag": 2.83, "Mg–Pt": 2.83, "Pt–In": 2.83}, "neighbours": {"Mg": "4 Pt at 2.83 Å, 4 Ag at 2.83 Å and 6 In at 3.27 Å", "Pt": "4 Mg at 2.83 Å, 4 In at 2.83 Å and 6 Ag at 3.27 Å", "Ag": "4 Mg at 2.83 Å, 4 In at 2.83 Å and 6 Pt at 3.27 Å", "In": "4 Pt at 2.83 Å, 4 Ag at 2.83 Å and 6 Mg at 3.27 Å"}, "lowest_mixture_of_other_formulas": [{"formula": "MgPt3In5", "space_group": "C2/c", "share_of_atoms": 0.45, "formation_energy_eV_per_atom": -0.642, "structure_is_from": "Alexandria"}, {"formula": "Mg3Ag13", "space_group": "P4mm", "share_of_atoms": 0.24, "formation_energy_eV_per_atom": -0.098, "structure_is_by_analogy": true}, {"formula": "Mg2PtAg", "space_group": "Fm-3m", "share_of_atoms": 0.22, "formation_energy_eV_per_atom": -0.583, "structure_is_from": "the Materials Project"}, {"formula": "MgPt", "space_group": "P4/mmm", "share_of_atoms": 0.09, "formation_energy_eV_per_atom": -0.912, "structure_is_by_analogy": true}], "energy_above_that_mixture_meV_per_atom": 36}, "notes_on_the_results": {"notes": ["No lower state came from starting with parallel spins."]}, "run_times": {"relaxation_and_ground_state": ["The learned potential PET-MAD, first guess at the structure, which DFT may not use (4 atoms): 11 s on 4 vCPUs (AMD EPYC).", "Our DFT code, r²SCAN single point, 4 runs (4 atoms): from 5 s (8×8×8 k-mesh, light settings) to 9 s (8×8×8 k-mesh, spin-polarised, light settings) on 4 vCPUs (AMD EPYC), summing to 26 s.", "Our DFT code, r²SCAN relaxation, 2 runs (4 atoms): 7 s (8×8×8 k-mesh, 4 steps) and 16 s (15×15×15 k-mesh, 5 steps) on 4 vCPUs (AMD EPYC).", "Our DFT code, r²SCAN single point with band energies (4 atoms, 9×9×9 k-mesh, bands at 108 k-points): 10 s on 4 vCPUs (AMD EPYC).", "Our DFT code, r²SCAN single point with density of states (4 atoms, 2,000 k-points): 13 s on 4 vCPUs (AMD EPYC).", "Our DFT code, r²SCAN+SOC single point with density of states (4 atoms, 2,000 k-points): 12 s on 16 vCPUs (AMD EPYC).", "Together these used 8.7 vCPU-minutes."]}}